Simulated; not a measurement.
{"formula": "HgCdTe2", "space_group": "R3m", "property": "Seebeck coefficient against doping and temperature", "of": {"carriers": "electrons"}, "method": {"name": "Boltzmann equation at a constant relaxation time, on HSE06's bands with spin–orbit coupling, as our own script fitted them to its levels and r²SCAN's", "program": "The DFT code and BoltzTraP2 26.3.1", "known_error": "In our tests on five undoped semimetals at 300 K, it had the wrong sign in two, and missed the measured coefficients by 8 to 79 μV/K, while it gave another, Fe₂VAl, a false gap of about 1 eV. In later tests with the DFT code on ScAs and WSi₂, whose bands overlap by over 1 eV, it had the right signs, and missed their small coefficients by up to 7 μV/K. In our tests on 16 doped crystals with gaps under 1 eV in r²SCAN, it missed 66 measured coefficients by 20 μV/K in the median, and nine in ten by under 70."}, "notes": ["BoltzTraP2 interpolated the bands from 130 k-points that symmetry leaves distinct, and misses further points near the edges by about 1 meV.", "The undoped values hang on the gap, and the coefficient above all on the assumption that electrons and holes have the same relaxation time. At 300 K they hold only for a perfect crystal, since a real one's defects can outnumber so few carriers.", "Each mass is that of one parabolic band with as many electrons and the same conductivity or Seebeck coefficient. Those are of the electrons alone, and count the undoped crystal's own among them.", "The values without an axis are for grains of all orientations side by side.", "While one sign of carrier conducts, the coefficient depends on how the relaxation time changes with energy, and not on its length. The second set of values has scattering in proportion to the density of states, which in doped crystals missed measurements by more, nearly always falling short, and sometimes had the wrong sign.", "The highest power factor is sought among the dopings of 10¹⁷ to 10²¹ per cm³ that give the coefficient the carriers' own sign, and leave the Fermi level within 0.5 eV of the gap.", "Doping only moves the Fermi level in the static crystal's bands, which is crude at 10²¹ per cm³. Phonon drag and polarons are left out, and whether the crystal can be so doped or so heated isn't calculated.", "The remaining notes are on the crystal's structure and ground state.", "With spin–orbit coupling a gap in r²SCAN+rVV10 is usually too narrow, so it needn't be nearer the real one than the gap without."], "caution": "Some of these results are doubtful; see the notes after them.", "structure": {"cell": {"a": 4.615, "c": 22.558}, "sites": [["Hg", "3a", 0, 0, 0], ["Cd", "3a", 0, 0, 0.4997], ["Te", "3a", 0, 0, 0.1255], ["Te", "3a", 0, 0, 0.6249]], "relaxed_in": "r²SCAN+rVV10", "starting_structure": "a calculated one from the Materials Project"}, "values": {"net_doping_per_cm3": [1e+18, 1e+19, 1e+20, 1e+21], "seebeck_coefficient_microvolt_per_K": {"300 K": [-111, -39, null, null], "600 K": [-189, -78, null, null], "900 K": [-170, -115, null, null]}, "seebeck_coefficient_with_scattering_by_density_of_states_microvolt_per_K": {"300 K": [-55, -4, null, null], "600 K": [-116, -14, null, null], "900 K": [-129, -33, null, null]}, "seebeck_coefficient_by_axis_microvolt_per_K": {"a": {"300 K": [-111, -40, null, null], "600 K": [-189, -79, null, null], "900 K": [-171, -116, null, null]}, "c": {"300 K": [-110, -38, null, null], "600 K": [-187, -76, null, null], "900 K": [-165, -111, null, null]}}, "conductivity_over_relaxation_time_1e18_per_ohm_m_s": {"300 K": [0.55, 3.2, null, null], "600 K": [0.48, 3.1, null, null], "900 K": [0.7, 2.9, null, null]}, "conductivity_over_relaxation_time_by_axis_1e18_per_ohm_m_s": {"a": {"300 K": [0.58, 3.5, null, null], "600 K": [0.51, 3.3, null, null], "900 K": [0.75, 3.1, null, null]}, "c": {"300 K": [0.48, 2.8, null, null], "600 K": [0.42, 2.7, null, null], "900 K": [0.61, 2.5, null, null]}}, "undoped_seebeck_coefficient_microvolt_per_K": {"300 K": -438, "600 K": -214, "900 K": -146}, "undoped_seebeck_coefficient_with_scattering_by_density_of_states_microvolt_per_K": {"300 K": -503, "600 K": -235, "900 K": -156}, "undoped_seebeck_coefficient_by_axis_microvolt_per_K": {"a": {"300 K": -436, "600 K": -216, "900 K": -149}, "c": {"300 K": -441, "600 K": -210, "900 K": -140}}, "undoped_conductivity_over_relaxation_time_1e18_per_ohm_m_s": {"300 K": 0.0021, "600 K": 0.12, "900 K": 0.53}, "undoped_conductivity_over_relaxation_time_by_axis_1e18_per_ohm_m_s": {"a": {"300 K": 0.0022, "600 K": 0.12, "900 K": 0.56}, "c": {"300 K": 0.0018, "600 K": 0.1, "900 K": 0.46}}, "undoped_carriers_of_each_sign_per_cm3": {"300 K": 2900000000000000.0, "600 K": 2.1e+17, "900 K": 1.2e+18}, "fermi_level_above_the_conduction_band_bottom_eV": {"300 K": [0.08, 0.29, null, null], "600 K": [0.05, 0.27, null, null], "900 K": [0.04, 0.24, null, null]}, "conductivity_mass_in_electron_masses": {"300 K": [0.052, 0.087, null, null], "600 K": [0.061, 0.091, null, null], "900 K": [0.074, 0.098, null, null]}, "seebeck_mass_in_electron_masses": {"300 K": [0.041, 0.061, null, null], "600 K": [0.046, 0.063, null, null], "900 K": [0.054, 0.067, null, null]}, "highest_power_factor_over_relaxation_time_1e10_W_per_m_K2_s": {"300 K": 0.68, "600 K": 2.0, "900 K": 3.8}, "doping_at_that_power_factor_per_cm3": {"300 K": 7e+17, "600 K": 4e+18, "900 K": 1e+19}, "seebeck_coefficient_at_that_power_factor_microvolt_per_K": {"300 K": -129, "600 K": -117, "900 K": -100}, "gap_of_these_bands_eV": 0.32}, "ground_state": {"method": "r²SCAN+rVV10", "program": "dft", "energy_above_hull_meV_per_atom": 4, "magnetic_order": "none"}, "notes_on_the_results": {"notes": ["The bands are r²SCAN's, corrected by a fit to HSE06's own levels at 76 k-points. Near the edges the fit misses a point that is left out of it by about 14 meV, on average.", "The bands have a gap of 0.32 eV, against next to no gap or overlap in r²SCAN with spin–orbit coupling.", "Within 0.3 eV of their bottom, the conduction bands have minima at Γ (one valley).", "The undoped crystal's own electrons and holes change the coefficient by 10 μV/K or more up to 10¹⁸ per cm³ at 900 K, and the second set's often at heavier doping and lower temperature too. Those values hang on the gap, and on giving electrons and holes the same relaxation time.", "A null Seebeck coefficient at one doping is where the Fermi level would lie over 0.5 eV beyond the gap, which wasn't calculated.", "The remaining notes are on the crystal's structure and ground state.", "In r²SCAN+rVV10, a gap as narrow as this crystal's is often half the real one, or less."]}, "run_times": {"this_property": ["r²SCAN single point, 2 runs (4 atoms): 6 s (64 k-points) and 8 s (256 k-points) on 4 vCPUs (AMD EPYC).", "r²SCAN single point with band energies, 3 runs (4 atoms, 196 k-points): from 6 s (bands at 3 k-points) to 15 s (bands at 98 k-points) on 4 vCPUs (AMD EPYC), summing to 28 s.", "r²SCAN+SOC single point with band energies, 4 runs (4 atoms, 196 k-points): from 17 s (bands at 8 k-points) to 28 s (bands at 35 k-points) on 4 vCPUs (AMD EPYC), summing to 84 s.", "r²SCAN+SOC single point with band energies, 2 runs (4 atoms, 196 k-points): 12 s (bands at 41 k-points) and 13 s (bands at 62 k-points) on 16 vCPUs (AMD EPYC).", "Gaussian-process model of a hybrid's correction to the bands, 4 runs: 1 to 2 s each on 4 vCPUs (AMD EPYC), summing to 7 s.", "HSE06+SOC single point with band energies, 3 runs (4 atoms, 32 k-points, light settings): from 69 s (bands at 20 k-points) to 1.8 min (bands at 28 k-points) on 16 vCPUs (AMD EPYC), summing to 4.5 min.", "BoltzTraP2, band interpolation and Boltzmann transport (4 atoms, 10 bands, 130 irreducible k-points): 14 s on 4 vCPUs (AMD EPYC).", "BoltzTraP2, band interpolation and search for valleys (4 atoms, 10 bands, 130 irreducible k-points): 11 s on 4 vCPUs (AMD EPYC).", "Together these used 89 vCPU-minutes."]}}